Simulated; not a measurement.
{"formula": "MgZnSe2", "space_group": "Pmc2_1", "property": "point defect", "of": {"defect": "Zn vacancy"}, "method": {"name": "r²SCAN+rVV10 supercell at one k-point, searched from several starting structures in PBEsol, corrected for its size, and set against HSE06's band edges", "program": "VASP 6.6.1, with our DFT code for the band edges and the permittivity, and pydefect 0.10.1 for the correction", "known_error": "This sort of defect wasn't checked systematically, but donors' levels deeper than 0.1 eV were 0.4 eV from measured ones on average, and anion vacancies' 0.6 eV, and localised holes were up to 0.8 eV too deep; formation energies were 0.5 eV off for Schottky and Frenkel pairs, nearly all in halides, and a like calculation of neutral oxygen vacancies was 0.8 eV off."}, "notes": ["Charges from +4 to −2 were calculated, in a supercell of 48 atoms whose images lie 9.8 Å apart. There, at one mean-value k-point, away from Γ, VASP relaxed 52 defect structures with PBEsol, and then, with r²SCAN+rVV10, the best at each charge that the defect held. A relaxation stops, often at its first step in the second functional, once it is predicted to gain under 4 meV more in the first or 8 meV in the second, and that gain is counted. One that runs out of steps may have up to 50 meV left. The size correction (after Kumagai and Oba) uses a static permittivity of 7.6 to 8.1 by axis.", "The remaining notes are on the crystal's structure and ground state.", "The gap in r²SCAN+rVV10 is typically 20 to 30% too narrow, by our tests."], "caution": "Some of these results are doubtful; see the notes after them.", "structure": {"cell": {"a": 4.081, "b": 7.11, "c": 6.685}, "sites": [["Mg", "2a", 0, 0.1706, 0], ["Zn", "2b", 0.5, 0.3363, 0.4994], ["Se", "2a", 0, 0.1738, 0.3841], ["Se", "2b", 0.5, 0.3436, 0.8662]], "relaxed_in": "r²SCAN+rVV10", "starting_structure": "a calculated one from the Alexandria database"}, "values": {"host_band_gap_eV": 3.0, "stable_charges": [2, -1, -2], "transition_levels": [{"charges": "+2/-1", "above_valence_band_eV": null, "below_conduction_band_eV": null}, {"charges": "-1/-2", "above_valence_band_eV": 1.58, "below_conduction_band_eV": 1.42, "kind": "hole localised at the defect"}], "formation_energy_with_fermi_level_at_valence_band_top_eV": {"+3": 1.62, "+2": 1.34, "0": 2.64, "-1": 2.99, "-2": 4.57}, "formation_energy_with_fermi_level_in_mid_gap_eV": 1.49, "growth_for_these_energies": {"favours_the_defect": "most", "chemical_potentials_from_elements_at_0_K_eV": {"Zn": -1.59}, "in_equilibrium_with": ["the phases into which the crystal would decompose, in its place", "solid MgSe from the Materials Project", "solid ZnSe from the Materials Project", "solid MgSe₂ from the Materials Project"]}, "opposite_growth": {"chemical_potentials_from_elements_at_0_K_eV": {"Zn": 0.0}, "in_equilibrium_with": ["the phases into which the crystal would decompose, in its place", "elemental Zn"], "adds_to_formation_energy_eV": 1.59}, "unpaired_electrons": {"+2": 0, "-1": 1, "-2": 0}, "capture_of_a_carrier": {"charge_before": -1, "captures": "electron", "zero_phonon_line_eV": 1.42, "relaxation_energy_eV": 0.42, "mean_phonon_energy_meV": 28, "huang_rhys_factor": 14.7, "classical_barrier_to_nonradiative_capture_eV": 0.61, "emission_peak_if_radiative_eV": 1.01, "emission_width_at_300_K_eV": 0.36}}, "ground_state": {"method": "r²SCAN+rVV10", "program": "our DFT code", "energy_above_hull_meV_per_atom": 27, "magnetic_order": "none"}, "notes_on_the_results": {"notes": ["Aligned by the mean electrostatic potential, HSE06's valence-band top lies 0.33 eV below r²SCAN+rVV10's, and its conduction-band bottom 0.18 eV above r²SCAN+rVV10's, whose gap is 2.49 eV with the supercell's settings. Unless it is said below, a deep level stays put while those edges move, so its depth changes by that edge's shift.", "The level (+2/−1) isn't settled, since if the localised hole comes out too deep, it comes out too near the valence band. The crossing (+2/−2) doesn't depend on that, and lies 0.81 eV above the valence-band top. At the level (−1/−2) the hole is localised on a single Se (one with 2 Mg and 1 Zn neighbours). Its energy is taken from the orbital that it empties, in the distorted cell with that orbital filled, since r²SCAN would spread it out, and moves with the valence-band top from r²SCAN to HSE06.", "At a charge of −2, its 4 nearest Se (at first 2.46 Å away) move about 0.05 Å inwards. At a charge of +2, one Se atom nearby moves 3.1 Å, into the empty site, and then has 3 Se at 2.52 to 2.59 Å. At a charge of −1 the defect has the localised hole. 68% of its orbital is on one Se. The Se's bond to Zn, of 2.38 Å, lengthens by 0.11 Å, and its 2 bonds to Mg, of 2.48 Å, lengthen by 0.10 Å. The Se moves 0.24 Å relative to those neighbours.", "At a charge of 0 it or the atoms near it can rearrange, but the best such structure that was found misses being stable by 0.20 eV where it comes nearest: one Se atom nearby moves 1.2 Å towards the site, and then has 1 Se at 2.43 Å and 2 Mg at 2.66 Å.", "These energies put the crystal 27 meV per atom above its competing phases of other formulas, which is within the functional's error, so it is taken as level with them, which narrows the chemical potentials' range or fixes them.", "At a charge of −1 the defect can capture an electron from the conduction-band bottom, which frees 1.42 eV. The atoms then move, by 3.6 amu^½ Å in mass-weighted distance, and give 0.42 eV to phonons, so the emission peaks at 1.01 eV. Of that relaxation, 0.11 eV is the correction for the cell's size, mostly for the ions' polarisation beyond it. The motion and its forces are only those within the cell. By the forces that set off that motion, the phonons' mean energy is 28 meV, and so the Huang–Rhys factor is 15. That makes the band 0.26 eV wide at half its height in the cold, and 0.36 eV at 300 K. The two states' parabolas cross 0.61 eV up, which is the classical barrier to capture without light. Any error in HSE06's gap passes into these energies. Stiff modes rule the phonons' mean energy, so the Huang–Rhys factor is a lower bound. In our tests in GaN, this method's emission peaks were 0.15 to 0.9 eV too low.", "At a charge of +2 and 0 at least one starting structure didn't settle, or rearranged the whole cell, and is left out. At a charge of 0 or above, the vacancy's holes can bond the anions around it in many ways. So further starting structures brought those anions together, or moved one towards the empty site. The most promising new structures, if any, were also relaxed in r²SCAN+rVV10, and count where it finds them clearly lower. A still lower one isn't ruled out.", "These numbers aren't settled, and are only for information. Counted from the valence-band top, the runs put the level (+2/−1) at 0.55 eV.", "With the Fermi level at the valence-band top, the formation energy is 2.42 eV at a charge of +4. By these runs that charge is never stable, and in a larger cell the defect may not keep it.", "With the Fermi level less than 0.71 eV below the conduction-band bottom its energy is below zero, so it would form until it had pushed the Fermi level back.", "At a charge of +2 it has in effect become Se on Zn's site beside a vacancy of Se. No barrier to that change was calculated, so a plain vacancy may persist, with other levels. Only the nearest neighbours are listed, so longer bonds may be left out. HSE06 often makes so wide a gap too narrow, by a few tenths of an eV or, in the widest, by over 2 eV, so levels may lie further from one edge or both than is given, and one just inside the true gap may be missed. The edges' error also passes into the formation energies of charged states, and of those with a shallow or localised carrier.", "Another form of this crystal is 3 meV per atom lower, so this one may be unstable to a distortion that this supercell can't hold."]}, "run_times": {"this_property": ["Our DFT code, r²SCAN single point, 2 runs (8 atoms): 7 s (54 k-points) and 10 s (192 k-points) on 4 vCPUs (AMD EPYC).", "Our DFT code, r²SCAN single point with band energies, 2 runs (8 atoms, 54 k-points): 8 s (bands at 4 k-points) and 16 s (bands at 78 k-points) on 4 vCPUs (AMD EPYC).", "Our DFT code, HSE06 single point (8 atoms, 54 k-points): 43 s on 16 vCPUs (Intel Xeon).", "Our DFT code, r²SCAN single point with band energies (8 atoms, 108 k-points, bands at 4 k-points): 7 s on 4 vCPUs (AMD EPYC).", "Our DFT code, r²SCAN DFPT Γ-point phonons, permittivity and Born charges with their ground state (8 atoms, 90 k-points, further k-points of its own for the field's response): 95 s on 16 vCPUs (Intel Xeon).", "pydefect, finite-size charge corrections, 54 runs: 1 to 3 s each on 4 vCPUs, summing to 2.0 min.", "Its runs, timed or not, include those on the perfect crystal, and any on an element, but not those behind its hull of competing phases."]}}